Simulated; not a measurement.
{"formula": "ZnHfN2", "space_group": "R-3m", "property": "refractive index and optical absorption", "method": {"name": "r²SCAN by independent particles, moved to HSE06's gap, without excitons, local fields, phonons or spin–orbit coupling", "program": "dft", "known_error": "In our tests on 54 crystals with direct gaps over 1.2 eV, it missed the refractive index measured below the gap by 3% on average, while Abbe numbers were about a quarter too high, and absorption near the edge was often only half the measured."}, "notes": ["The onsets share the error of HSE06's gap. In our tests on 150 semiconductors to which it gave 1 to 4 eV, HSE06 missed the measured gap by 0.3 eV on average, and was up to about 1 eV too narrow in ionic ones.", "Coordinates of k are in the reciprocal axes of the conventional cell.", "The remaining notes are on the crystal's structure and ground state.", "The gap in r²SCAN is typically 20 to 30% too narrow, by our tests."], "caution": "Some of these results are doubtful; see the notes after them.", "structure": {"cell": {"a": 3.326, "c": 17.271}, "sites": [["Zn", "3a", 0, 0, 0], ["Hf", "3b", 0, 0, 0.5], ["N", "6c", 0, 0, 0.1044]], "relaxed_in": "r²SCAN", "starting_structure": "a calculated one from the Alexandria database"}, "values": {"refractive_index_at_long_wavelengths": 2.57, "electronic_permittivity": 6.59, "refractive_index_at_589_nm": 2.72, "refractive_index_at_589_nm_by_polarisation": {"across c": 2.69, "along c": 2.78}, "birefringence_at_long_wavelengths": 0.086, "birefringence_at_589_nm": 0.094, "abbe_number": null, "onset_of_direct_absorption_at_1_per_μm_eV": 3.27, "onset_above_band_gap_eV": 1.02, "onset_of_direct_absorption_at_10_per_μm_eV": 3.86, "direct_absorption_at_589_nm_per_μm": 0, "efficiency_of_an_ideal_solar_cell_0.5_μm_thick_by_direct_absorption_percent": 1.6}, "ground_state": {"method": "r²SCAN", "program": "dft", "energy_above_hull_meV_per_atom": 99, "magnetic_order": "none"}, "notes_on_the_results": {"notes": ["Every transition is moved up by 0.76 eV, which makes the least direct gap 3.22 eV, as in HSE06. The band gap in HSE06 is 2.25 eV, and without phonons nothing is absorbed between the two.", "The transition across r²SCAN's least direct gap, at the zone-boundary point k = (0.5, 0, 0.5), is weak: its Kane energy 2|p|²/m is 0.48 eV, as a mean over polarisations (0.72 across c and 0.00 along c). The first transition at that point whose mean Kane energy is 1 eV or more lies 0.77 eV higher.", "Some polarisation reaches 1 per μm at 3.25 eV, and at 3.89 eV all of them do, a spread of 0.64 eV. By axis, it is first reached at 3.25 eV across c and 3.89 eV along c.", "Up to 10 eV, the mean ε₂, smoothed by 0.1 eV, has peaks of 11 at 4.5 eV, 9.8 at 5.6 eV, 6.3 at 7.8 eV and 6.4 at 9.0 eV.", "The mean index rises by 0.1336 from 656 to 486 nm, for an Abbe number of 12.9, which doesn't count, since with phonons the crystal would absorb some of that light across its indirect gap.", "Sunlight (AM1.5G) offers 9.8 mA/cm² above the band gap of 2.25 eV, of which a film 500 nm thick on a mirror, with no reflection at its front, absorbs 0.9 by direct transitions. With only the radiative loss of a perfect absorber with that gap, a film's efficiency would be 1.6%. With so indirect a gap a real film also absorbs with a phonon's help, as silicon does, and could be far more efficient.", "Spin–orbit coupling, which is left out, narrows the band gap by 0.07 eV, but hardly changes the least direct one.", "The remaining notes are on the crystal's structure and ground state.", "The crystal lies 99 meV per atom above another structure of this formula, one from the Materials Project in space group P3m1."]}, "run_times": {"this_property": ["HSE06 single point with band energies (4 atoms, 196 k-points, bands at 2 k-points): 8 s on 16 vCPUs (AMD EPYC).", "r²SCAN single point with independent-particle optics (4 atoms, 338 k-points, 169-point k-mesh for the optics, 42 bands, k·p interpolation between the k-points): 30 s on 4 vCPUs (AMD EPYC).", "r²SCAN single point with independent-particle optics (4 atoms, 338 k-points, 1 k-point for the optics, 12 empty bands): 7 s on 4 vCPUs (AMD EPYC).", "Together these used 4.6 vCPU-minutes."]}}